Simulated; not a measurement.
{"material": "amorphous SiO₂/largely crystalline HfO₂ with an oxide layer of 75% Al and 25% La", "family": "dipole layers between amorphous silica and largely crystalline hafnia", "design": {"dopant": "Al", "codopant": "La", "share": 25}, "added_cations_1e14_per_cm2": {"Al": 5.44, "La": 1.81}, "method": "Learned potentials made this structure. NEP89 quenched the two films, and PET-MAD relaxed them, and then, with every mass set to 25 u, melted the middle of the stack at 5000 K, held it at 3200 K for 4.5 ps, cooled it to 1400 K in 9 ps and then to 100 K, and relaxed it. r²SCAN at 500 eV (PAW, Γ point, dipole correction) then relaxed it for up to 12 steps, towards 0.12 eV/Å. Atoms tagged 0 stayed where the potentials put them, and those tagged 2 moved as one body. The undoped stacks' and crystalline oxides' values were calculated beforehand in the DFT code, with the same PAW files. A threshold shift is the vacuum step of a blank, which is the same stack with a layer of HfO₂, less this stack's.", "check_against_measurements": "This method missed its check: for six elements, differences between mean shifts were 0.32 V off, where 0.25 was allowed and predicting no change gives 0.44. That supports a large change's direction, and not its size. The other quantities are unchecked. Measured with Al alone, in other stacks: +40 mV for each 10¹⁴/cm² (Suarez-Segovia et al., IEEE Electron Device Letters), and +0.12 V for 0.56 nm of its oxide (Zheng et al., IEEE Transactions on Electron Devices, 2022).", "limits": "There is no silicon channel, gate metal or fixed charge, and the layer was put at the interface by hand. The potentials have no explicit long-range electrostatics. PET-MAD's energies favour large dipoles more than r²SCAN's do, so it probably exaggerates differences between layers. The slab's free faces can set its gap. The melt's height is fixed by an assumed volume for each oxide, which the added thickness mostly repeats.", "note": "This is one small glass. Its step scatters from glass to glass by 0.6 to 1.2 V, depending on the layer, so only the mean of many is a prediction. A state's shares are as the DFT code divides it among the atoms, and another division would give other shares.", "zero_of_the_shifts": "The blank only adds HfO₂ to HfO₂, which should shift nothing, yet its vacuum step lies 0.26 ± 0.05 V from that of the stack with no layer, for an unknown cause. So the zero of these shifts is unsure by about that much, and those from the blank were mostly more negative than the measured ones. This layer's mean shift is negative from the blank and positive from the stack with no layer, so the calculation doesn't show which way it moves a threshold.", "threshold_shift_of_all_cells_V": {"mean": -0.22, "standard_error": 0.081, "cells": 126, "mean_from_the_stack_with_no_layer": 0.052}, "r2SCAN": {"vacuum_step_hafnia_less_silica_eV": -2.072, "slab_gap_eV": 4.194, "highest_filled_state_shares": {"O": 0.95, "Si": 0.02, "Hf": 0.0, "Al": 0.02, "La": 0.0}, "lowest_empty_state_shares": {"O": 0.4, "Si": 0.0, "Hf": 0.6, "Al": 0.0, "La": 0.0}, "threshold_shift_V": 0.177, "largest_force_left_eV_per_angstrom": 0.049, "dopants": {"Al": {"effective_coordination_number": 4.13, "oxygen_bond_angstrom": 1.776, "share_of_its_oxygens_on_Si": 0.57, "share_of_its_oxygens_on_Hf": 0.38}, "La": {"effective_coordination_number": 5.66, "oxygen_bond_angstrom": 2.492, "share_of_its_oxygens_on_Si": 0.86, "share_of_its_oxygens_on_Hf": 0.29}}, "Si_O_Si_bridges": 38, "oxygens_on_one_Si": 20, "O_O_bonds": 0}, "structure_from_the_learned_potentials": {"cell_angstrom": [10.5, 10.5, 29.0], "elements": "O O O O Si Si O Si Si Si Si O O Si O O O O Si O O O Si O O O Si Si O Si Si Si Si O O O O Si O O O Si O Si O O O O Si O O O O O O Si Si O Si O O O O O Si O O O O Si O O Hf O O O O O O O O O O O O O O Hf O Hf O Hf O O Hf O O O O O Hf Hf O Hf O O O O O Hf O Hf Hf Hf O Hf O Hf O Hf O O O O O O Hf Hf Hf O Hf O O O Hf Hf Hf O O O O Hf Hf O Al La O O Al Al O Al Al La O O O O O O O Al O O", "tags": "11100110101111110100100100100100010101110111101110000011010011101010010111211112112221122211221212112121222222211222121212121112221211212112111211111111111111111111", "positions_angstrom": [[1.803, 4.132, 11.321], [9.476, 7.868, 11.946], [3.854, 2.07, 15.235], [1.158, 9.436, 7.468], [10.282, 9.322, 8.274], [5.605, 3.244, 13.59], [7.275, 7.755, 13.861], [3.871, 9.848, 6.782], [9.025, 4.692, 16.138], [7.702, 5.45, 6.734], [3.654, 0.246, 9.692], [4.526, 7.211, 11.119], [0.83, 6.443, 10.671], [5.235, 1.176, 15.432], [4.503, 9.946, 10.785], [9.038, 4.856, 12.403], [6.388, 6.367, 6.535], [2.339, 0.225, 14.07], [8.786, 3.986, 9.127], [4.925, 8.612, 6.612], [10.294, 4.368, 9.519], [4.45, 1.598, 9.104], [5.206, 7.167, 7.295], [7.212, 8.931, 15.98], [5.641, 7.363, 8.86], [8.546, 9.056, 5.694], [5.139, 8.684, 11.579], [4.771, 2.083, 7.591], [7.656, 3.997, 5.999], [1.185, 4.965, 10.112], [1.164, 9.407, 5.856], [3.706, 4.853, 8.191], [9.131, 0.048, 6.097], [4.776, 4.992, 9.443], [3.899, 6.18, 7.255], [7.95, 3.557, 10.421], [9.299, 10.493, 7.727], [7.645, 4.618, 11.631], [0.161, 0.134, 12.405], [6.103, 1.793, 14.185], [9.624, 7.906, 7.814], [1.0, 9.999, 11.117], [0.957, 6.722, 13.416], [9.734, 10.064, 13.703], [10.012, 0.704, 14.931], [0.422, 7.996, 5.448], [2.186, 0.434, 10.469], [6.734, 5.806, 11.016], [5.457, 6.321, 10.114], [3.931, 3.467, 7.359], [6.352, 2.299, 7.458], [4.395, 0.877, 6.547], [0.125, 0.099, 5.391], [2.744, 9.601, 5.598], [4.706, 7.307, 15.31], [2.412, 1.712, 14.603], [9.46, 7.758, 6.178], [1.548, 8.623, 11.854], [7.792, 2.586, 6.805], [8.871, 6.288, 5.958], [5.427, 4.348, 14.768], [8.266, 10.188, 13.104], [6.934, 3.641, 12.732], [8.246, 1.367, 5.815], [0.562, 0.564, 16.182], [8.867, 2.793, 8.016], [9.051, 4.263, 17.742], [2.251, 5.004, 8.889], [7.91, 5.144, 8.339], [0.473, 7.317, 11.975], [3.472, 9.816, 8.37], [0.045, 9.561, 9.86], [1.786, 2.384, 18.277], [4.953, 10.096, 15.373], [1.476, 9.558, 23.606], [5.698, 6.019, 20.066], [3.41, 7.852, 18.016], [3.058, 0.742, 18.082], [0.178, 0.982, 17.714], [6.718, 6.059, 23.609], [3.268, 9.521, 20.003], [10.396, 4.529, 15.199], [1.79, 7.807, 21.79], [9.534, 9.562, 23.557], [9.53, 6.067, 23.564], [8.406, 9.539, 19.965], [0.465, 2.412, 19.748], [5.571, 0.81, 23.178], [4.321, 4.317, 21.596], [8.163, 6.063, 22.087], [5.66, 9.777, 19.141], [4.712, 7.836, 19.522], [4.32, 0.81, 21.592], [7.046, 4.312, 21.794], [4.102, 5.488, 15.647], [7.045, 0.811, 21.793], [3.225, 6.017, 19.91], [4.276, 6.07, 23.555], [1.164, 4.239, 18.046], [8.554, 6.2, 15.929], [5.574, 4.311, 23.181], [4.501, 0.856, 19.496], [7.044, 7.811, 21.796], [4.709, 4.356, 19.428], [1.794, 0.81, 21.789], [9.573, 0.811, 21.603], [9.532, 2.561, 23.558], [6.719, 9.561, 23.609], [1.791, 4.314, 21.784], [2.908, 9.559, 22.073], [4.277, 9.562, 23.546], [9.544, 0.768, 19.492], [2.034, 9.368, 18.309], [0.328, 0.809, 23.184], [9.572, 4.314, 21.604], [5.57, 7.81, 23.182], [8.907, 8.167, 17.836], [0.329, 4.31, 23.185], [0.508, 6.01, 19.739], [0.326, 7.808, 23.188], [5.903, 1.653, 16.829], [1.475, 6.056, 23.608], [8.484, 6.058, 19.852], [1.475, 2.563, 23.601], [1.515, 1.906, 16.015], [3.814, 4.846, 17.619], [7.279, 2.705, 17.868], [2.911, 6.061, 22.076], [8.161, 9.561, 22.086], [4.278, 2.562, 23.546], [10.013, 4.286, 19.531], [6.719, 2.561, 23.605], [4.806, 8.813, 13.162], [3.19, 2.713, 19.794], [8.163, 2.561, 22.084], [9.919, 7.829, 19.481], [2.91, 2.562, 22.071], [5.72, 2.466, 19.33], [8.43, 2.648, 19.807], [9.573, 7.808, 21.603], [0.904, 7.722, 18.076], [2.051, 6.089, 18.229], [7.34, 9.335, 17.94], [4.32, 7.81, 21.593], [2.741, 3.798, 12.706], [2.7, 8.599, 14.386], [2.099, 6.279, 16.069], [6.337, 7.54, 18.264], [7.935, 8.543, 12.409], [1.237, 5.573, 14.699], [9.876, 8.694, 14.579], [5.85, 8.608, 14.717], [8.434, 7.816, 15.251], [9.305, 2.937, 13.606], [6.7, 8.681, 11.245], [2.806, 4.953, 14.093], [6.451, 4.569, 18.142], [1.415, 9.712, 16.334], [4.348, 3.189, 12.6], [0.479, 9.679, 19.609], [8.145, 3.388, 15.682], [7.026, 6.056, 18.88], [8.116, 0.78, 18.01], [1.659, 2.684, 13.565]]}, "structure_after_r2SCAN": {"cell_angstrom": [10.5, 10.5, 29.0], "elements": "O O O O Si Si O Si Si Si Si O O Si O O O O Si O O O Si O O O Si Si O Si Si Si Si O O O O Si O O O Si O Si O O O O Si O O O O O O Si Si O Si O O O O O Si O O O O Si O O Hf O O O O O O O O O O O O O O Hf O Hf O Hf O O Hf O O O O O Hf Hf O Hf O O O O O Hf O Hf Hf Hf O Hf O Hf O Hf O O O O O O Hf Hf Hf O Hf O O O Hf Hf Hf O O O O Hf Hf O Al La O O Al Al O Al Al La O O O O O O O Al O O", "tags": "11100110101111110100100100100100010101110111101110000011010011101010010111211112112221122211221212112121222222211222121212121112221211212112111211111111111111111111", "positions_angstrom": [[1.77, 4.258, 11.314], [9.49, 7.932, 11.863], [3.85, 2.118, 15.155], [1.158, 9.436, 7.468], [10.282, 9.322, 8.274], [5.65, 3.251, 13.516], [7.307, 7.791, 13.767], [3.871, 9.848, 6.782], [9.048, 4.776, 15.954], [7.702, 5.45, 6.734], [3.642, 0.267, 9.669], [4.51, 7.22, 11.107], [0.83, 6.547, 10.556], [5.212, 1.196, 15.353], [4.472, 9.962, 10.764], [9.063, 4.942, 12.309], [6.388, 6.367, 6.535], [2.366, 0.296, 13.902], [8.786, 3.986, 9.127], [4.925, 8.612, 6.612], [10.286, 4.394, 9.512], [4.45, 1.598, 9.104], [5.206, 7.167, 7.295], [7.246, 9.098, 15.794], [5.641, 7.363, 8.86], [8.546, 9.056, 5.694], [5.146, 8.704, 11.512], [4.771, 2.083, 7.591], [7.656, 3.997, 5.999], [1.163, 5.041, 10.071], [1.164, 9.407, 5.856], [3.706, 4.853, 8.191], [9.131, 0.048, 6.097], [4.77, 4.992, 9.444], [3.899, 6.18, 7.255], [7.958, 3.554, 10.42], [9.299, 10.493, 7.727], [7.65, 4.652, 11.596], [0.145, 0.242, 12.324], [6.084, 1.78, 14.1], [9.624, 7.906, 7.814], [1.004, 10.081, 11.068], [0.994, 6.789, 13.298], [9.711, 10.136, 13.59], [9.974, 0.797, 14.804], [0.422, 7.996, 5.448], [2.178, 0.514, 10.42], [6.716, 5.818, 11.003], [5.442, 6.328, 10.104], [3.931, 3.467, 7.359], [6.352, 2.299, 7.458], [4.395, 0.877, 6.547], [0.125, 0.099, 5.391], [2.744, 9.601, 5.598], [4.781, 7.341, 15.193], [2.442, 1.773, 14.446], [9.46, 7.758, 6.178], [1.555, 8.711, 11.799], [7.792, 2.586, 6.805], [8.871, 6.288, 5.958], [5.459, 4.344, 14.703], [8.249, 10.223, 12.979], [7.0, 3.664, 12.712], [8.246, 1.367, 5.815], [0.562, 0.692, 16.019], [8.867, 2.793, 8.016], [9.07, 4.34, 17.552], [2.251, 5.004, 8.889], [7.91, 5.144, 8.339], [0.488, 7.4, 11.878], [3.472, 9.816, 8.37], [0.041, 9.602, 9.846], [1.826, 2.561, 18.077], [4.912, 10.117, 15.316], [1.516, 9.734, 23.386], [5.738, 6.194, 19.845], [3.435, 8.024, 17.812], [3.079, 0.907, 17.88], [0.228, 1.129, 17.549], [6.759, 6.236, 23.389], [3.314, 9.7, 19.792], [10.443, 4.629, 15.058], [1.831, 7.984, 21.57], [9.574, 9.739, 23.337], [9.57, 6.244, 23.344], [8.438, 9.702, 19.746], [0.508, 2.574, 19.55], [5.611, 0.987, 22.958], [4.361, 4.494, 21.376], [8.203, 6.24, 21.867], [5.702, 9.942, 18.967], [4.751, 8.011, 19.303], [4.361, 0.987, 21.371], [7.086, 4.489, 21.574], [4.159, 5.542, 15.51], [7.085, 0.988, 21.573], [3.261, 6.196, 19.708], [4.317, 6.246, 23.334], [1.174, 4.402, 17.842], [8.575, 6.292, 15.817], [5.615, 4.488, 22.961], [4.543, 1.031, 19.261], [7.085, 7.988, 21.576], [4.758, 4.516, 19.239], [1.834, 0.987, 21.569], [9.613, 0.988, 21.383], [9.573, 2.738, 23.338], [6.76, 9.738, 23.389], [1.831, 4.49, 21.564], [2.949, 9.736, 21.853], [4.318, 9.739, 23.326], [9.592, 0.934, 19.291], [2.056, 9.534, 18.132], [0.368, 0.986, 22.964], [9.612, 4.49, 21.384], [5.61, 7.987, 22.962], [8.94, 8.367, 17.594], [0.369, 4.487, 22.965], [0.53, 6.173, 19.528], [0.366, 7.985, 22.968], [5.881, 1.668, 16.758], [1.515, 6.233, 23.388], [8.506, 6.232, 19.62], [1.516, 2.74, 23.38], [1.498, 2.032, 15.815], [3.81, 4.931, 17.46], [7.301, 2.839, 17.685], [2.951, 6.238, 21.856], [8.201, 9.738, 21.865], [4.318, 2.739, 23.325], [10.049, 4.44, 19.317], [6.759, 2.738, 23.385], [4.846, 8.88, 13.093], [3.228, 2.874, 19.595], [8.203, 2.738, 21.864], [9.935, 7.996, 19.249], [2.95, 2.739, 21.851], [5.766, 2.643, 19.168], [8.462, 2.806, 19.617], [9.613, 7.985, 21.383], [0.933, 7.888, 17.881], [2.072, 6.25, 18.044], [7.358, 9.534, 17.737], [4.36, 7.986, 21.373], [2.81, 3.87, 12.597], [2.732, 8.663, 14.306], [2.146, 6.414, 15.902], [6.379, 7.721, 18.057], [7.938, 8.574, 12.306], [1.294, 5.653, 14.564], [9.905, 8.784, 14.47], [5.881, 8.669, 14.602], [8.468, 7.919, 15.155], [9.448, 3.018, 13.421], [6.696, 8.68, 11.147], [2.859, 5.01, 13.982], [6.478, 4.724, 17.931], [1.434, 9.857, 16.168], [4.408, 3.241, 12.499], [0.511, 9.835, 19.433], [8.19, 3.469, 15.487], [7.05, 6.223, 18.646], [8.182, 0.956, 17.804], [1.707, 2.75, 13.407]]}, "run_times": ["melt and quench of 2 cells with the learned potential PET-MAD, 64 runs (164 atoms): 3,128 to 5,920 s each on 4 vCPUs (AMD EPYC).", "r²SCAN relaxation, 128 runs (164 atoms): 128 to 1,549 s each on 16 vCPUs (AMD EPYC, Intel Xeon).", "HSE06 single point, 4 runs (164 atoms): 584 to 747 s each on 16 vCPUs (Intel Xeon)."]}